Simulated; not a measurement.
{"formula": "CaO2", "space_group": "C2/c", "property": "point defect", "of": {"defect": "C on O's site"}, "method": {"name": "r²SCAN supercell at one k-point, searched from several starting structures in PBEsol, corrected for its size, and set against HSE06's band edges", "program": "VASP 6.6.1, with our DFT code for the band edges and the permittivity, and pydefect 0.10.1 for the correction", "known_error": "Twenty-four acceptors' levels were 0.26 eV from measured ones on average, and mostly too deep; formation energies were 0.5 eV off for Schottky and Frenkel pairs, nearly all in halides, and a like calculation of neutral oxygen vacancies was 0.8 eV off."}, "notes": ["Charges from +2 to −2 were calculated, in a supercell of 72 atoms whose images lie 10.6 Å apart. There, at one mean-value k-point, away from Γ, VASP relaxed 15 defect structures with PBEsol, and then, with r²SCAN, the best at each charge that the defect held. A relaxation stops, often at its first step in the second functional, once it is predicted to gain under 4 meV more in the first or 8 meV in the second, and that gain is counted. One that runs out of steps may have up to 50 meV left. The size correction (after Kumagai and Oba) uses a static permittivity of 7.7 to 9.2 by axis.", "The remaining notes are on the crystal's structure and ground state.", "The gap in r²SCAN is typically 20 to 30% too narrow, by our tests."], "caution": "Some of these results are doubtful; see the notes after them.", "structure": {"cell": {"a": 6.768, "b": 3.636, "c": 6.995, "beta": 118.15}, "sites": [["Ca", "4e", 0, 0.1422, 0.25], ["O", "8f", 0.2434, 0.1434, 0.0879]], "relaxed_in": "r²SCAN", "starting_structure": "a calculated one from the Open Quantum Materials Database"}, "values": {"host_band_gap_eV": 5.17, "stable_charges": [2, 0], "further_charges_may_be_stable": true, "transition_levels": [{"charges": "+2/0", "above_valence_band_eV": 1.01, "below_conduction_band_eV": 4.16}], "formation_energy_with_fermi_level_at_valence_band_top_eV": {"+2": 4.12, "+1": 5.33, "0": 6.13}, "formation_energy_with_fermi_level_in_mid_gap_eV": null, "growth_for_these_energies": {"chemical_potentials_from_elements_at_0_K_eV": {"C": -5.66, "O": -0.03}, "in_equilibrium_with": ["solid CaO from the Materials Project", "solid CaCO₃ from the Materials Project"]}}, "ground_state": {"method": "r²SCAN", "program": "our DFT code", "energy_above_hull_meV_per_atom": 0, "magnetic_order": "none"}, "notes_on_the_results": {"notes": ["Aligned by the mean electrostatic potential, HSE06's valence-band top lies 0.82 eV below r²SCAN's, and its conduction-band bottom 0.77 eV above r²SCAN's, whose gap is 3.57 eV with the supercell's settings. Unless it is said below, a deep level stays put while those edges move, so its depth changes by that edge's shift.", "The level (+2/0) takes more than one electron at once (negative U), and there the charge +1 lies 0.21 eV higher.", "At a charge of −2, it has 2 O at 1.31 Å, where O had 1 O at 1.49 Å, and lies 0.3 Å off the site, and one O atom has moved 1.5 Å towards the defect's site. At a charge of −1, with one unpaired electron and 90% of the atoms' spin on two O, it has 2 O at 1.29 to 1.33 Å, where O had 1 O at 1.49 Å, and one O atom has moved 1.5 Å towards the defect's site. At a charge of 0, it has 2 O at 1.29 to 1.32 Å, where O had 1 O at 1.49 Å, and lies 0.3 Å off the site, and one O atom has moved 1.5 Å towards the defect's site. At a charge of +2, it has 3 O at 1.24 to 1.39 Å, where O had 1 O at 1.49 Å, and lies 0.7 Å off the site, and one O atom has moved 1.9 Å towards the defect's site.", "By these energies the crystal can't form from O₂ at 1000 K and 1 bar (−1.10 eV for O), so the growth that needs the least of that gas is taken, whether or not it is the best.", "The following capture's numbers are only for information, and aren't settled, since the energy of one of its two charges isn't. At a charge of −2 the defect can capture a hole from the valence-band top, which frees 2.71 eV. Its luminescence isn't settled, since with the atoms held the charge of −1 didn't stay on the defect, so these numbers are only for information. The atoms then move, by 6.6 amu^½ Å in mass-weighted distance, and give 1.23 eV to phonons, so the emission peaks at 1.48 eV. Of that relaxation, 0.26 eV is the correction for the cell's size, mostly for the ions' polarisation beyond it. The motion and its forces are only those within the cell. By the forces that set off that motion, the phonons' mean energy is 34 meV, and so the Huang–Rhys factor is 37. That makes the band 0.48 eV wide at half its height in the cold, and 0.63 eV at 300 K. The two states' parabolas cross 0.44 eV up, which is the classical barrier to capture without light. Any error in HSE06's gap passes into these energies.", "At a charge of −1, but for the move of the conduction-band bottom to HSE06's, electrons are bound hardly more deeply than in the perfect crystal, if at all, and may lie on the host. So that charge isn't counted. Whether a charge more negative than 0 is stable isn't known, since that turns on an energy that this method can't give.", "These numbers aren't settled, and are only for information. With the Fermi level at the valence-band top, the formation energy came out at 8.41 eV at a charge of −1 and 11.12 eV at −2. Counted from the valence-band top, the runs put the level (0/−1) at 2.27 eV and the level (−1/−2) at 2.71 eV. In mid-gap the formation energy came out at 5.82 eV.", "Only the nearest neighbours are listed, so longer bonds may be left out. HSE06 often makes so wide a gap too narrow, by a few tenths of an eV or, in the widest, by over 2 eV, so levels may lie further from one edge or both than is given, and one just inside the true gap may be missed. The edges' error also passes into the formation energies of charged states, and of those with a shallow or localised carrier.", "Another form of this crystal is 4 meV per atom lower, so this one may be unstable to a distortion that this supercell can't hold."]}, "run_times": {"this_property": ["Our DFT code, r²SCAN single point (6 atoms, 128 k-points): 6 s on 4 vCPUs (AMD EPYC).", "Our DFT code, HSE06 single point with band energies (6 atoms, 64 k-points, bands at 2 k-points): 16 s on 16 vCPUs (AMD EPYC).", "Our DFT code, r²SCAN single point with band energies (6 atoms, 256 k-points, bands at 4 k-points): 6 s on 4 vCPUs (AMD EPYC).", "Our DFT code, r²SCAN DFPT Γ-point phonons, permittivity and Born charges with their ground state (6 atoms, 128 k-points, further k-points of its own for the field's response): 12 s on 16 vCPUs (AMD EPYC).", "pydefect, finite-size charge corrections, 18 runs: 2 to 3 s each on 4 vCPUs, summing to 41 s.", "Its runs, timed or not, include those on the perfect crystal, and any on an element, but not those behind its hull of competing phases."]}}